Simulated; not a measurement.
{"compound": "Ni(C12H28NP2Te)2", "formula": "C24H56N2NiP4Te2", "g_per_mol": 810.5, "ligands_with_charges_guessed_from_their_bond_lengths": {"C12H28NP2Te": "CC(C)P(N=P([Te-])(C(C)C)C(C)C)C(C)C, bound by 1 P and 1 Te"}, "crystal": "The start is a measured structure (at 173 K, Robertson et al., 2008, doi:10.1039/b814065k; COD 7004807). As it's used here, it's in P-1 and is made of molecules, with 1 C24H56N2NiP4Te2 in a primitive cell.", "method": "Plane-wave PAW DFT in VASP 6.6.1, at 520 eV, without spin–orbit coupling. rev-vdW-DF2 relaxed the crystal, with its cell and in its starting symmetry unless a mode at Γ proved clearly unstable, and the free molecule. r²SCAN-D4, r²SCAN+rVV10 and, in all but the dearest crystals, PBE0-D4 are single points on those structures. The compound is taken to stay this crystal and to evaporate whole: melting, other crystal forms, the loss of a ligand and decomposition weren't calculated, so a value doesn't show that it can be sublimed. Each molecule is in a cube that keeps it over 9 Å from its images, with a dipole correction. The crystal's k-mesh is 2×2×2 for its energies, in a primitive cell of 8.6×10.2×10.7 Å. PBE0's exact exchange is cut off at 7 Å in both phases. No larger or smaller molecule was tried in the vapour. Every method shares rev-vdW-DF2's harmonic vibrations. The crystal has no thermal expansion or disorder, which overstates the entropy of sublimation and the pressure. The gas is ideal, with one conformer and any mirror image. Above its melting point the real pressure is the liquid's, which is lower. The vibrations come from finite differences, of 0.015 Å in the gas and 0.015 Å in the crystal, in a cell of 178 atoms at one k-point, with Phonopy and no dipole–dipole correction. Imaginary modes count as real, and none as under 8 cm⁻¹. By our own approximation, each group that can turn has a weak further spring, so that its entropy tends to a free rotor's and doesn't grow without limit.", "known_errors": ["In a check against measurements, rev-vdW-DF2 met our marks for enthalpies and temperatures, but missed our mark for changes between like compounds. They're mostly halides, carbonyls, cyclopentadienyls and β-diketonates, with no amide or alkoxide. Some vibrations, single points and gases' shapes were redone after its first scores.", "On 69 measured crystals the enthalpy's mean error was 13% in rev-vdW-DF2, 13% in r²SCAN-D4, 19% in r²SCAN+rVV10 and 11% in PBE0-D4, with biases of +8%, +3%, +17% and +3%. Part of that is the measurements', as two of one compound differ by 13% on average, in the 39 that have several. In rev-vdW-DF2 the change between 92 like pairs was off by 14 kJ/mol (81% of its mean size), with the right sign in 40 of the 53 changes of 10 kJ/mol or more.", "On 29, the kelvins at which a measured pressure is reached were off by 8%, 12%, 8% and 12%, in that order of methods, and the pressures by a mean 1.0, 1.6, 1.0 and 1.7 powers of ten. For the 16 metal-organics, hypothetical packings included, log10 of the calculated pressure over the measured one averaged +1.2, +1.9, +0.1 and +2.4, and 9 M(acac)3's entropies of sublimation were 12 to 20% too high, which r²SCAN+rVV10's high enthalpies offset.", "Hypothetical packings were off by 24% in 25 enthalpies and 15% in 6 temperatures, in rev-vdW-DF2. The worst temperature, ZrBr4's, was off by -44%.", "A second DFT program, our DFT code, repeated 44 early crystals' static energies on the same structures. It differed by a mean 1.5% in r²SCAN+rVV10, but was always lower in rev-vdW-DF2: by 4 to 7% for compounds with carbon, and by up to 18% for halides.", "In small crystals, 680 eV (six tested) or finer grids (five) moved the static energies by 0.6% at most. Another 3 Å on the least vacuum and the mesh's least repeat (eleven) moved them by up to 0.3%, or 2% in SbI3. A larger cell for the vibrations moved six crystals' entropies by up to 1.6%, and their lowest optical modes by up to 7%, but in 39 whose first cell had forces of over 0.04 eV/Å it moved the entropy by up to 6%, and in 17 of those a low mode by 10 to 58%. ", "For a random 30 early molecules of over 35 atoms, a longer search of the gas's shapes, from another seed, gained at most 0.6 kJ/mol (0.3% of the static energy). "], "spin": {"net_unpaired_electrons": "0", "about": "The lowest that was found in r²SCAN, for the molecule in its starting shape. It's held in both phases, with the crystal's molecules parallel.", "others_in_kJ_per_mol_above_it": {"2": 122}}, "sublimation": [{"change": "Ni(C12H28NP2Te)2, crystal → Ni(C12H28NP2Te)2, gas", "static_energy_kJ_per_mol": {"rev-vdW-DF2": 201.6, "r²SCAN-D4": 177.9, "r²SCAN+rVV10": 205.2, "PBE0-D4": 169.2, "range": "36.0 kJ/mol, 19% of their mean size"}, "enthalpy_at_298_K_kJ_per_mol": {"rev-vdW-DF2": 198.2, "r²SCAN-D4": 174.5, "r²SCAN+rVV10": 201.8, "PBE0-D4": 165.8, "range": "36.0 kJ/mol, 19% of their mean size"}, "entropy_at_298_K_and_1_bar_J_per_mol_K": 305, "zero_point_change_kJ_per_mol": -5.6}], "vapour_pressure_over_the_crystal": {"°C": [25, 225, 275, 325], "log10_Pa": {"r²SCAN-D4": [-9.6, 2.6, 4.2, 5.5], "r²SCAN+rVV10": [-14.4, -0.3, 1.6, 3.2], "PBE0-D4": [-8.1, 5.0, 6.3]}, "K_at_which_it_is_133_Pa_(1_Torr)": {"rev-vdW-DF2": 554, "r²SCAN-D4": 486, "r²SCAN+rVV10": 564, "PBE0-D4": 462, "range": "102 K, 20% of their mean size"}}, "parts_of_the_first_static_energy_kJ_per_mol": {"parting_the_rigid_molecules_in_rev-vdW-DF2": 206.3, "their_relaxing_in_the_gas_in_rev-vdW-DF2": -4.7, "the_D4_term_of_r²SCAN-D4": 126.2, "the_D4_term_of_PBE0-D4": 197.6}, "in_rev-vdW-DF2": {"mean_bonds_Å": {"measured": {"Ni–Te": 2.489, "Ni–P": 2.253}, "relaxed_crystal": {"Ni–Te": 2.494, "Ni–P": 2.245}, "gas": {"Ni–Te": 2.481, "Ni–P": 2.247}}, "crystal": {"density_g_per_cm3": 1.66, "short_contacts_between_molecules_Å": {"H···H": 2.18, "C···H": 2.84, "C···C": 3.49}, "lowest_optical_modes_at_Γ_cm-1": "30 35 37 53 61 63 73 74 82 88 91 95", "space_group": "P-1", "hall_symbol": "-P 1", "cell_Å_and_degrees": [8.618, 10.193, 10.693, 107.843, 110.522, 96.583], "fractional_sites": "Te 0.3550 0.8060 0.0475; Ni 0.5000 0.0000 0.0000; P 0.2587 0.6328 0.7973; P 0.3448 0.8927 0.7618; N 0.2615 0.7189 0.6960; C 0.3554 0.4138 0.6364; C 0.5873 0.5869 0.8703; C 0.0347 0.4353 0.8284; C 0.9139 0.6150 0.7295; C 0.1902 0.0989 0.6632; C 0.0901 0.0141 0.8251; C 0.6117 0.8530 0.6732; C 0.3257 0.8220 0.4798; C 0.3981 0.5078 0.7925; C 0.0413 0.5218 0.7350; C 0.1572 0.9723 0.7068; C 0.4481 0.9059 0.6374; H 0.4378 0.3387 0.6350; H 0.3790 0.4797 0.5771; H 0.2213 0.3511 0.5783; H 0.6662 0.5093 0.8649; H 0.6216 0.6512 0.9840; H 0.6192 0.6591 0.8197; H 0.0841 0.5061 0.9424; H 0.1090 0.3547 0.8199; H 0.9014 0.3792 0.7962; H 0.7825 0.5469 0.6768; H 0.9249 0.6826 0.6687; H 0.9349 0.6843 0.8390; H 0.0742 0.1393 0.6356; H 0.2229 0.0721 0.5692; H 0.2954 0.1863 0.7528; H 0.1866 0.1016 0.9219; H 0.9729 0.0512 0.7876; H 0.0604 0.9255 0.8580; H 0.6809 0.8741 0.6091; H 0.5795 0.7371 0.6460; H 0.6994 0.9050 0.7878; H 0.3886 0.8319 0.4080; H 0.2074 0.8583 0.4469; H 0.2890 0.7086 0.4623; H 0.3699 0.4413 0.8501; H 0.0111 0.4495 0.6236; H 0.0603 0.8823 0.6120; H 0.4821 0.0201 0.6557"}, "gas": {"Ni(C12H28NP2Te)2": {"search": "The learned potential OrbMol-v2 relaxed 40 shaken starts, with any groups turned, and no other isomer tried. DFT relaxed the shape that it has in the crystal's start, and the potential's lowest. They ended within 0.3 kJ/mol.", "ligand_atoms_at_bonding_distance": "Ni has 2 P and 2 Te", "dipole_D": 0.0, "symmetry_within_0.3_Å": {"symmetry_number": 1}, "lowest_modes_cm-1": "13 20 28 34 35 53 53 57 72 75 76 82", "structure_Å": "Te 0.478 1.419 -1.978; Te -0.478 -1.419 1.978; Ni 0.000 0.000 0.000; P 2.777 0.542 -2.252; P -2.777 -0.542 2.252; P 2.185 -0.362 0.380; P -2.185 0.362 -0.380; N 3.226 -0.141 -0.888; N -3.226 0.141 0.888; C 4.243 -1.366 -3.645; C 1.729 -1.660 -3.641; C 3.441 2.681 -3.963; C 4.177 2.851 -1.548; C -4.243 1.366 3.645; C -1.729 1.660 3.641; C -3.441 -2.681 3.963; C -4.177 -2.851 1.548; C 2.673 0.306 3.164; C 2.164 2.177 1.575; C 2.246 -3.136 0.008; C 4.242 -2.128 1.158; C -2.673 -0.306 -3.164; C -2.164 -2.177 -1.575; C -2.246 3.136 -0.008; C -4.242 2.128 -1.158; C 2.883 -0.654 -3.670; C 3.929 1.913 -2.730; C -2.883 0.654 3.670; C -3.929 -1.913 2.730; C 2.816 0.797 1.720; C 2.722 -2.049 0.976; C -2.816 -0.797 -1.720; C -2.722 2.049 -0.976; H 4.304 -2.081 -4.481; H 4.366 -1.922 -2.704; H 5.089 -0.669 -3.739; H 0.756 -1.162 -3.759; H 1.711 -2.214 -2.690; H 1.851 -2.391 -4.457; H 2.477 3.175 -3.756; H 3.313 2.037 -4.845; H 4.170 3.464 -4.226; H 4.950 3.589 -1.816; H 4.512 2.298 -0.660; H 3.258 3.402 -1.291; H -4.304 2.081 4.481; H -4.366 1.922 2.704; H -5.089 0.669 3.739; H -1.851 2.391 4.457; H -0.756 1.162 3.759; H -1.711 2.214 2.690; H -2.477 -3.175 3.756; H -3.313 -2.037 4.845; H -4.170 -3.464 4.226; H -4.950 -3.589 1.816; H -4.512 -2.298 0.660; H -3.258 -3.402 1.291; H 3.108 1.056 3.845; H 3.186 -0.649 3.350; H 1.614 0.178 3.436; H 1.098 2.125 1.852; H 2.660 2.902 2.243; H 2.215 2.561 0.547; H 2.770 -3.041 -0.955; H 1.161 -3.081 -0.177; H 2.473 -4.134 0.417; H 4.523 -3.134 1.515; H 4.626 -1.395 1.882; H 4.747 -1.947 0.197; H -3.108 -1.056 -3.845; H -3.186 0.649 -3.350; H -1.614 -0.178 -3.436; H -1.098 -2.125 -1.852; H -2.215 -2.561 -0.547; H -2.660 -2.902 -2.243; H -1.161 3.081 0.177; H -2.473 4.134 -0.417; H -2.770 3.041 0.955; H -4.523 3.134 -1.515; H -4.626 1.395 -1.882; H -4.747 1.947 -0.197; H 2.800 -0.045 -4.588; H 4.875 1.394 -2.972; H -2.800 0.045 4.588; H -4.875 -1.394 2.972; H 3.890 0.877 1.467; H 2.230 -2.203 1.954; H -3.890 -0.877 -1.467; H -2.230 2.203 -1.954"}}}, "doubts": ["Some of these results are doubtful; see the notes after them."], "notes_on_the_results": {"doubts": ["Free Ni(C12H28NP2Te)2 has 1 mode under 15 cm⁻¹ in size. Unless it's only a group's turning, such a mode swings too far in the harmonic model, and each may overstate the pressure two to four times."]}, "run_times": ["r²SCAN single point on a molecule, to choose its spin, in VASP, 2 runs (89 atoms): 94 to 118 s each on 32 vCPUs (AMD EPYC).", "rev-vdW-DF2 relaxation of a crystal and its cell in VASP (89 atoms): 602 s on 16 vCPUs (AMD EPYC).", "rev-vdW-DF2 force constants of a crystal by finite differences in VASP, 3 runs (178 atoms): 5,462 to 6,012 s each on 16 vCPUs (AMD EPYC).", "phonons and free energies from the force constants, in Phonopy (89 atoms): 5 s on 4 vCPUs (AMD EPYC).", "single points on a crystal, up to r²SCAN+rVV10, in VASP (89 atoms): 633 s on 16 vCPUs (AMD EPYC).", "single points on a crystal, up to PBE0, in VASP (89 atoms): 4,410 s on 16 vCPUs (AMD EPYC).", "rev-vdW-DF2 single point on a molecule in its crystal's shape, in VASP (89 atoms): 221 s on 32 vCPUs (AMD EPYC).", "a search of a molecule's shapes, with the learned potential OrbMol-v2 (89 atoms): 434 s on 8 vCPUs (AMD EPYC).", "rev-vdW-DF2 relaxation of a molecule in VASP, 2 runs (89 atoms): 831 to 1,215 s each on 32 vCPUs (AMD EPYC).", "rev-vdW-DF2 force constants of a molecule by finite differences in VASP, 13 runs (89 atoms): 1,139 to 2,032 s each on 32 vCPUs (AMD EPYC, Intel Xeon).", "single points on a molecule, up to r²SCAN+rVV10, in VASP (89 atoms): 554 s on 32 vCPUs (Intel Xeon).", "single points on a molecule, up to PBE0, in VASP (89 atoms): 739 s on 32 vCPUs (AMD EPYC)."]}